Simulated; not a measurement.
{"formula": "NbRuPtGa", "space_group": "I-4m2", "property": "Mössbauer parameters", "of": {"nucleus": "99Ru"}, "method": {"name": "r²SCAN", "program": "dft", "known_error": "In our tests its isomer shifts missed 11 measured ones by 0.06 mm/s on average, of a range of 1.9."}, "notes": ["The parameters are for atoms at rest. Velocities are for the γ ray of 89.4 keV. The coupling is eQVzz, for the excited level's tabulated quadrupole moment Q of +231 mb (Stone, IAEA, INDC(NDS)-0833, 2021).", "The isomer shift is against Ru metal, from the density at the nucleus by a straight line that is fitted to the measured shifts of 11 sites. Four of those are complex ions, which we calculated in salts of our own choice. We haven't compared this nucleus's calculated couplings with measured ones.", "Spin–orbit coupling is left out, which can move the gradients at and beside Pt. In our tests it moved some heavy elements' by next to nothing, and Bi's in Bi₂Se₃ by over half."], "structure": {"cell": {"a": 4.016, "c": 7.488}, "sites": [["Nb", "2a", 0, 0, 0], ["Ru", "2c", 0, 0.5, 0.25], ["Pt", "2d", 0, 0.5, 0.75], ["Ga", "2b", 0, 0, 0.5]], "relaxed_in": "r²SCAN", "starting_structure": "a calculated one from the Alexandria database"}, "values": {"sites": {"Ru": {"isomer_shift_mm_per_s": -0.38, "quadrupole_coupling_mm_per_s": -0.19, "Vzz_1e21_V_per_m2": -2.4, "asymmetry": 0, "Vzz_axis": "along c"}}}, "ground_state": {"method": "r²SCAN", "program": "dft", "energy_above_hull_meV_per_atom": 89, "magnetic_order": "none"}, "notes_on_the_results": {"notes": ["By Löwdin's projections, Ru's d orbitals hold 7.41 electrons, and dxy + dx²−y² − (dxz + dyz)/2 − dz² is −0.08, with z along the axis of Vzz. These counts move charge from anions to cations, so they compare only between sites with like neighbours, and to about 0.03 electron. A positive imbalance makes Vzz more positive, but uneven p orbitals, which aren't counted, often outweigh it."]}, "run_times": {"this_property": ["r²SCAN single point with electric field gradients (4 atoms, 18,000 k-points): 36 s on 16 vCPUs (Intel Xeon).", "r²SCAN single point with electric field gradients (4 atoms, 6,400 k-points): 25 s on 4 vCPUs (AMD EPYC).", "r²SCAN single point (4 atoms, 3,456 k-points): 20 s on 4 vCPUs (AMD EPYC).", "Together these used 13 vCPU-minutes."]}}